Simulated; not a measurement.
{"formula": "BiCdI", "space_group": "P2_1/m", "property": "refractive index and optical absorption", "method": {"name": "r²SCAN+rVV10 by independent particles, moved to HSE06's gap, without excitons, local fields, phonons or spin–orbit coupling", "program": "dft", "known_error": "In our test on PbTe, whose gap spin–orbit coupling nearly closes, this method falsely made it a solar cell of 28% efficiency."}, "notes": ["Local fields would lower the index and the absorption most for light polarised perpendicular to its layers. In our tests on four layered semiconductors, that index less the one within the layers was 0.2 to 0.6 too high, so a large birefringence may be half the real one, and a small one many times too small or of the wrong sign. If p, d or f levels of Bi and I form a band edge, spin–orbit coupling mixes them, which can brighten a weak or forbidden transition, though not one that parity forbids, and can shrink the spread between polarisations.", "The onsets share the error of HSE06's gap. In our tests on 56 compounds of Tl, Pb or Bi, HSE06 without spin–orbit coupling missed the measured gap by 0.5 eV on average, and was usually too wide.", "Coordinates of k are in the reciprocal axes of the conventional cell.", "The remaining notes are on the crystal's structure and ground state.", "The ground state's two gaps alone don't show whether spin–orbit coupling has inverted the bands.", "Without spin–orbit coupling, the gap in r²SCAN+rVV10 of a compound of Pb, Bi or Po can be far wider than the real one, as it is in PbTe and Bi₂Te₃.", "With spin–orbit coupling a gap in r²SCAN+rVV10 is usually too narrow, unless the bands are inverted, so it needn't be nearer the real one than the gap without."], "caution": "Some of these results are doubtful; see the notes after them.", "values": {"refractive_index_at_long_wavelengths": 3.11, "electronic_permittivity": 9.69, "refractive_index_at_589_nm": 4.07, "refractive_index_at_589_nm_by_polarisation": {"at 26° from a": 3.35, "along b": 4.51, "at 13° from c": 4.31}, "birefringence_at_long_wavelengths": 0.238, "birefringence_at_589_nm": 1.162, "abbe_number": null, "onset_of_direct_absorption_at_1_per_μm_eV": 1.53, "onset_above_band_gap_eV": 0.4, "onset_of_direct_absorption_at_10_per_μm_eV": 2.02, "direct_absorption_at_589_nm_per_μm": 19, "efficiency_of_an_ideal_solar_cell_0.5_μm_thick_by_direct_absorption_percent": 22.8}, "structure": {"cell": {"a": 5.231, "b": 4.407, "c": 9.543, "beta": 103.4}, "sites": [["Bi", "2e", 0.1991, 0.25, 0.0526], ["Cd", "2e", 0.0378, 0.25, 0.3138], ["I", "2e", 0.3125, 0.25, 0.6252]], "relaxed_in": "r²SCAN+rVV10", "starting_structure": "a calculated one from the Alexandria database"}, "ground_state": {"method": "r²SCAN+rVV10", "program": "dft", "energy_above_hull_meV_per_atom": 41, "magnetic_order": "none"}, "notes_on_the_results": {"notes": ["Spin–orbit coupling takes much of HSE06's least direct gap, so this spectrum, which lacks it, may be far from the real one.", "Every transition is moved up by 0.20 eV, which makes the least direct gap 1.36 eV, as in HSE06. The band gap in HSE06 is 1.13 eV, and without phonons nothing is absorbed between the two.", "The transition across r²SCAN+rVV10's least direct gap, at a point near k = (0.43, 0, −0.16), is weak: its Kane energy 2|p|²/m is 0.32 eV, as a mean over polarisations. The first transition at that point whose mean Kane energy is 1 eV or more lies 0.49 eV higher.", "Some polarisation reaches 1 per μm at 1.38 eV, and at 1.67 eV all of them do, a spread of 0.29 eV. The first polarisation lies at 17° from a and the last along b, 90° apart.", "Up to 8 eV, the mean ε₂, smoothed by 0.1 eV, has a peak of 13 at 3.2 eV.", "Light of 589 nm lies above the direct gap, so the index there is the real part of a complex one, which we haven't tested and which can change fast with the wavelength. The mean index doesn't rise from 656 nm to 486, where it is 3.88 and 3.79, so it has no Abbe number.", "Sunlight (AM1.5G) offers 43.3 mA/cm² above the band gap of 1.13 eV, of which a film 500 nm thick on a mirror, with no reflection at its front, absorbs 29.9 by direct transitions. With only the radiative loss of a perfect absorber with that gap, a film's efficiency would be 22.8%.", "Spin–orbit coupling, which is left out, narrows the least direct gap by 0.57 eV, and may move the onsets by as much. A solar cell's efficiency could be far from this one.", "Spin–orbit coupling may invert these bands, which would make this spectrum's edge false."]}, "run_times": {"this_property": ["HSE06 single point with band energies (6 atoms, 80 k-points, bands at 7 k-points): 28 s on 16 vCPUs (Intel Xeon).", "r²SCAN+rVV10 single point with independent-particle optics (6 atoms, 90 k-points, 45-point k-mesh for the optics, 89 bands, k·p interpolation between the k-points): 46 s on 4 vCPUs (Intel Xeon).", "r²SCAN+rVV10 single point with independent-particle optics (6 atoms, 90 k-points, 1 k-point for the optics, 11 empty bands): 22 s on 4 vCPUs (Intel Xeon).", "Together these used 12 vCPU-minutes."]}}